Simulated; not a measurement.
{"formula": "Fe2B", "space_group": "I4/mcm", "property": "vacancy", "of": {"defect": "Fe vacancy", "charge": 0}, "method": {"name": "r²SCAN supercell, relaxed in a fixed cell", "program": "dft", "known_error": "In 25 pure metals the vacancy's energy was 0.3 eV from the measured one on average and up to 1.1 eV off; no alloy or metallic compound was checked, and of magnetic compounds only two oxides, whose O vacancies were 0.3 and 0.9 eV too high."}, "notes": ["It is in a ferromagnetic supercell of 96 atoms that repeats every 10.2 Å.", "In the compound the chemical potential of Fe is at most its element's, and wherever it is lower, the vacancy costs less by as much.", "The remaining notes are on the crystal's structure and ground state.", "r²SCAN can give a metal moments that are too large, or that the real one lacks, and can choose the wrong order."], "caution": "The crystal's structure or ground state is in some doubt; see the notes after the results.", "values": {"formation_energy_with_its_atom_put_in_its_element_eV": 2.13, "the_same_with_no_atom_moved_eV": 2.4, "element_as": "ferromagnetic bcc Fe (space group Im-3m)", "change_of_net_moment_muB": -2.3}, "structure": {"cell": {"a": 5.095, "c": 4.231}, "sites": [["Fe", "8h", 0.1676, 0.6676, 0], ["B", "4a", 0, 0, 0.25]], "relaxed_in": "r²SCAN", "starting_structure": "a measured one from the Crystallography Open Database"}, "ground_state": {"method": "r²SCAN", "program": "dft", "energy_above_hull_meV_per_atom": 0, "magnetic_order": "ferromagnetic"}, "notes_on_the_results": {"notes": ["Relaxing moves the nearest atoms: 4 B by 0.02 Å inwards on average; 3 Fe by 0.14 Å inwards on average.", "A learned potential (PET-OMat) gave DFT its first guess, and found no other low minimum by pushing the atoms around this vacancy.", "The remaining notes are on the crystal's structure and ground state.", "Learned potentials relaxed some other structures of this formula and put them higher, and DFT didn't calculate them, so one may still be lower."]}, "run_times": {"this_property": ["The learned potential PET-OMat, relaxations of a supercell with a vacancy (95 atoms, 1 defect position): 39 s on 16 vCPUs (AMD EPYC).", "r²SCAN relaxation in a fixed cell, 2 runs (16 k-points, spin-polarised): 21 min (95 atoms, 5 steps) and 27 min (96 atoms, 4 steps) on 16 vCPUs (Intel Xeon).", "r²SCAN single point, 2 runs (spin-polarised): 3.9 min (95 atoms, 16 k-points) and 6.3 min (6 atoms, 3,200 k-points) on 16 vCPUs.", "r²SCAN single point (6 atoms, 256 k-points, spin-polarised): 8 s on 4 vCPUs (Intel Xeon).", "r²SCAN single point (95 atoms, 200 k-points, spin-polarised): 24 min on 32 vCPUs (AMD EPYC).", "Together these used 29 vCPU-hours.", "Its runs, timed or not, include those on the perfect crystal, but not any shared ones behind its element's energy."]}}